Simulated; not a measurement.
{"material": "amorphous SiO₂/largely crystalline HfO₂ with an oxide layer of 50% Be and 50% Cs", "family": "dipole layers between amorphous silica and largely crystalline hafnia", "design": {"dopant": "Cs", "codopant": "Be", "share": 50}, "added_cations_1e14_per_cm2": {"Be": 3.63, "Cs": 3.63}, "method": "Learned potentials made this structure. NEP89 quenched the two films, and PET-MAD relaxed them, and then, with every mass set to 25 u, melted the middle of the stack at 5000 K, held it at 3200 K for 4.5 ps, cooled it to 1400 K in 9 ps and then to 100 K, and relaxed it. r²SCAN at 500 eV (PAW, Γ point, dipole correction) then relaxed it for up to 12 steps, towards 0.12 eV/Å. Atoms tagged 0 stayed where the potentials put them, and those tagged 2 moved as one body. The undoped stacks' and crystalline oxides' values were calculated beforehand in the DFT code, with the same PAW files. A threshold shift is the vacuum step of a blank, which is the same stack with a layer of HfO₂, less this stack's.", "check_against_measurements": "This method missed its check: for six elements, differences between mean shifts were 0.32 V off, where 0.25 was allowed and predicting no change gives 0.44. That supports a large change's direction, and not its size. The other quantities are unchecked. No measured shift was compared for Be. No measured shift was compared for Cs.", "limits": "There is no silicon channel, gate metal or fixed charge, and the layer was put at the interface by hand. The potentials have no explicit long-range electrostatics. PET-MAD's energies favour large dipoles more than r²SCAN's do, so it probably exaggerates differences between layers. The slab's free faces can set its gap. The melt's height is fixed by an assumed volume for each oxide, which the added thickness mostly repeats.", "note": "This is one small glass. Its step scatters from glass to glass by 0.6 to 1.2 V, depending on the layer, so only the mean of many is a prediction. A state's shares are as the DFT code divides it among the atoms, and another division would give other shares.", "zero_of_the_shifts": "The blank only adds HfO₂ to HfO₂, which should shift nothing, yet its vacuum step lies 0.26 ± 0.05 V from that of the stack with no layer, for an unknown cause. So the zero of these shifts is unsure by about that much, and those from the blank were mostly more negative than the measured ones.", "threshold_shift_of_all_cells_V": {"mean": -1.373, "standard_error": 0.101, "cells": 124, "mean_from_the_stack_with_no_layer": -1.105}, "r2SCAN": {"vacuum_step_hafnia_less_silica_eV": 1.218, "slab_gap_eV": 2.846, "highest_filled_state_shares": {"Si": 0.0, "O": 0.95, "Hf": 0.05, "Cs": 0.0, "Be": 0.0}, "lowest_empty_state_shares": {"Si": 0.22, "O": 0.75, "Hf": 0.0, "Cs": 0.03, "Be": 0.0}, "threshold_shift_V": -3.15, "largest_force_left_eV_per_angstrom": 0.112, "dopants": {"Be": {"effective_coordination_number": 3.17, "oxygen_bond_angstrom": 1.573, "share_of_its_oxygens_on_Si": 0.15, "share_of_its_oxygens_on_Hf": 0.85}, "Cs": {"effective_coordination_number": 6.39, "oxygen_bond_angstrom": 3.144, "share_of_its_oxygens_on_Si": 0.42, "share_of_its_oxygens_on_Hf": 0.58}}, "Si_O_Si_bridges": 47, "oxygens_on_one_Si": 2, "O_O_bonds": 0}, "structure_from_the_learned_potentials": {"cell_angstrom": [10.5, 10.5, 29.0], "elements": "Si O O O O Si Si O O O Si O Si O O Si Si O Si Si O O O O O O O Si O O Si O O O O O O O Si O Si Si O O Si O Si O O O O Si O O O O Si O O O Si O O Si O O Si O O Si Si Si O Hf Hf O O O O O O O O Hf O Hf O O O O O Hf O Hf O Hf O O O O O Hf Hf O O Hf Hf O O O O O Hf Hf O O O O Hf Hf O O O O Hf Hf O O O O Hf Hf O O Hf Hf O Hf Hf O O O Hf O Cs Be O Cs Be Cs O O O Cs Be O O Be", "tags": "00000101101101110010101010110010110000110110010101101101111000011010010022122212111111222121212112212111221211122211112212211211122222211221221111111111111111", "positions_angstrom": [[2.89, 8.423, 5.78], [7.888, 6.806, 6.128], [8.286, 2.009, 7.106], [9.665, 8.575, 5.632], [4.387, 8.602, 5.204], [9.686, 0.685, 11.92], [6.776, 9.222, 8.661], [4.196, 3.332, 9.843], [0.123, 4.825, 12.648], [8.072, 8.752, 7.797], [0.295, 9.077, 13.345], [0.293, 5.752, 10.182], [1.938, 3.24, 6.847], [7.301, 0.018, 9.478], [8.318, 6.105, 12.944], [9.185, 5.737, 9.91], [1.843, 8.073, 8.321], [3.144, 2.26, 6.367], [8.297, 7.454, 12.093], [1.388, 6.0, 6.322], [6.265, 2.106, 10.556], [4.971, 0.527, 5.615], [1.651, 8.868, 12.42], [1.742, 9.541, 5.423], [8.63, 4.55, 10.911], [8.966, 5.626, 8.316], [8.565, 7.128, 10.509], [8.968, 4.662, 12.554], [0.643, 9.047, 7.78], [0.4, 2.81, 6.543], [0.484, 1.183, 10.05], [2.182, 4.626, 6.084], [4.124, 8.12, 11.7], [8.356, 3.62, 13.566], [7.006, 9.18, 5.37], [5.868, 2.868, 6.059], [1.496, 6.551, 7.853], [10.315, 5.756, 6.024], [2.512, 7.913, 11.441], [6.032, 8.274, 9.769], [8.16, 8.385, 6.203], [6.847, 0.644, 10.895], [8.07, 0.662, 11.945], [10.125, 0.452, 6.152], [8.85, 5.644, 6.693], [2.08, 1.531, 10.055], [0.329, 9.528, 6.242], [2.166, 8.206, 9.889], [4.987, 1.571, 8.118], [10.253, 2.084, 11.256], [2.196, 6.379, 11.865], [9.874, 1.693, 7.124], [10.429, 10.293, 10.718], [5.63, 10.249, 11.507], [2.157, 7.042, 5.344], [6.789, 8.065, 12.259], [5.61, 8.625, 11.294], [2.062, 3.95, 11.07], [9.485, 8.391, 12.652], [5.635, 9.435, 7.534], [4.702, 1.822, 6.526], [6.578, 3.609, 8.42], [3.113, 8.473, 7.397], [1.139, 5.22, 11.448], [0.673, 8.7, 14.82], [1.97, 3.516, 8.432], [2.597, 3.074, 9.835], [10.328, 1.296, 8.609], [8.047, 4.34, 6.229], [5.53, 2.654, 9.211], [7.188, 3.207, 6.951], [5.518, 9.542, 5.921], [3.512, 2.102, 21.968], [0.012, 0.632, 23.361], [0.029, 8.241, 19.208], [7.008, 2.102, 21.972], [5.257, 4.59, 23.738], [5.263, 7.031, 23.789], [6.696, 9.616, 18.31], [5.264, 9.839, 23.734], [0.556, 2.462, 18.374], [8.991, 3.518, 20.129], [1.13, 8.02, 17.392], [3.531, 9.996, 19.747], [4.985, 0.736, 19.938], [0.059, 4.475, 19.154], [0.009, 4.63, 21.781], [0.006, 7.353, 21.975], [0.017, 9.881, 21.777], [1.786, 3.45, 20.183], [1.765, 9.836, 23.732], [6.791, 7.718, 19.281], [3.509, 4.631, 21.782], [2.931, 7.24, 17.908], [0.01, 2.105, 21.975], [5.348, 5.646, 16.584], [2.069, 0.842, 19.644], [3.51, 7.351, 21.978], [8.758, 4.59, 23.736], [5.257, 3.582, 20.233], [7.014, 7.349, 21.969], [3.524, 4.429, 19.538], [7.094, 3.948, 19.546], [9.948, 6.396, 18.87], [1.764, 1.778, 23.784], [3.513, 0.632, 23.359], [5.542, 2.498, 16.916], [8.756, 7.034, 23.796], [3.431, 2.918, 18.242], [6.625, 7.178, 17.307], [7.221, 5.265, 15.543], [3.516, 9.876, 21.777], [7.01, 5.883, 23.365], [8.758, 3.22, 22.263], [4.537, 3.967, 15.832], [5.182, 8.429, 20.218], [4.475, 6.012, 18.594], [3.966, 9.082, 17.951], [7.009, 0.634, 23.363], [8.76, 8.47, 22.26], [6.946, 2.05, 18.556], [1.758, 4.586, 23.737], [8.764, 9.842, 23.728], [3.663, 6.773, 16.163], [8.405, 5.987, 17.146], [1.76, 8.467, 22.26], [8.563, 8.436, 20.068], [1.902, 8.42, 20.014], [6.265, 4.289, 17.757], [5.258, 1.783, 23.791], [5.259, 3.222, 22.263], [5.263, 8.468, 22.262], [1.754, 7.028, 23.79], [7.011, 9.879, 21.78], [0.005, 5.882, 23.366], [6.938, 0.456, 19.787], [9.502, 4.355, 17.427], [1.761, 3.22, 22.261], [3.507, 5.881, 23.368], [7.546, 5.867, 19.264], [8.758, 1.782, 23.79], [7.011, 4.627, 21.781], [10.48, 1.066, 19.699], [8.703, 0.957, 20.439], [8.547, 0.259, 16.082], [2.124, 2.303, 18.928], [10.174, 10.067, 18.513], [1.54, 3.943, 15.809], [7.577, 3.831, 14.966], [5.138, 3.852, 12.978], [1.942, 5.517, 18.628], [5.163, 0.564, 16.644], [6.901, 2.59, 15.514], [3.7, 9.452, 14.774], [0.227, 8.007, 16.131], [9.377, 7.383, 16.259], [10.342, 0.181, 13.306], [5.317, 9.892, 17.565]]}, "structure_after_r2SCAN": {"cell_angstrom": [10.5, 10.5, 29.0], "elements": "Si O O O O Si Si O O O Si O Si O O Si Si O Si Si O O O O O O O Si O O Si O O O O O O O Si O Si Si O O Si O Si O O O O Si O O O O Si O O O Si O O Si O O Si O O Si Si Si O Hf Hf O O O O O O O O Hf O Hf O O O O O Hf O Hf O Hf O O O O O Hf Hf O O Hf Hf O O O O O Hf Hf O O O O Hf Hf O O O O Hf Hf O O O O Hf Hf O O Hf Hf O Hf Hf O O O Hf O Cs Be O Cs Be Cs O O O Cs Be O O Be", "tags": "00000101101101110010101010110010110000110110010101101101111000011010010022122212111111222121212112212111221211122211112212211211122222211221221111111111111111", "positions_angstrom": [[2.89, 8.423, 5.78], [7.888, 6.806, 6.128], [8.286, 2.009, 7.106], [9.665, 8.575, 5.632], [4.387, 8.602, 5.204], [9.712, 0.643, 11.917], [6.776, 9.222, 8.661], [4.199, 3.338, 9.817], [0.132, 4.812, 12.622], [8.072, 8.752, 7.797], [0.294, 8.997, 13.334], [0.325, 5.723, 10.152], [1.938, 3.24, 6.847], [7.284, 0.029, 9.458], [8.273, 5.978, 12.894], [9.213, 5.705, 9.91], [1.843, 8.073, 8.321], [3.144, 2.26, 6.367], [8.292, 7.366, 12.107], [1.388, 6.0, 6.322], [6.261, 2.091, 10.558], [4.971, 0.527, 5.615], [1.642, 8.831, 12.384], [1.742, 9.541, 5.423], [8.678, 4.477, 10.853], [8.966, 5.626, 8.316], [8.575, 7.078, 10.514], [8.99, 4.558, 12.511], [0.643, 9.047, 7.78], [0.4, 2.81, 6.543], [0.501, 1.151, 10.046], [2.182, 4.626, 6.084], [4.133, 8.09, 11.651], [8.437, 3.42, 13.438], [7.006, 9.18, 5.37], [5.868, 2.868, 6.059], [1.496, 6.551, 7.853], [10.315, 5.756, 6.024], [2.521, 7.887, 11.429], [6.049, 8.258, 9.755], [8.16, 8.385, 6.203], [6.856, 0.631, 10.9], [8.1, 0.62, 11.913], [10.125, 0.452, 6.152], [8.85, 5.644, 6.693], [2.1, 1.5, 10.011], [0.329, 9.528, 6.242], [2.173, 8.196, 9.876], [4.987, 1.571, 8.118], [10.301, 2.043, 11.266], [2.221, 6.348, 11.833], [9.874, 1.693, 7.124], [10.436, 10.26, 10.687], [5.655, 10.215, 11.499], [2.157, 7.042, 5.344], [6.782, 7.985, 12.248], [5.628, 8.596, 11.292], [2.062, 3.909, 11.068], [9.474, 8.312, 12.651], [5.635, 9.435, 7.534], [4.702, 1.822, 6.526], [6.578, 3.609, 8.42], [3.113, 8.473, 7.397], [1.153, 5.196, 11.436], [0.676, 8.577, 14.787], [1.97, 3.516, 8.432], [2.604, 3.052, 9.832], [10.328, 1.296, 8.609], [8.047, 4.34, 6.229], [5.536, 2.648, 9.221], [7.188, 3.207, 6.951], [5.518, 9.542, 5.921], [3.597, 1.686, 21.808], [0.097, 0.216, 23.201], [0.109, 7.865, 19.087], [7.093, 1.686, 21.812], [5.342, 4.174, 23.578], [5.348, 6.615, 23.629], [6.784, 9.219, 18.2], [5.349, 9.423, 23.574], [0.652, 2.087, 18.173], [9.106, 3.098, 19.938], [1.215, 7.654, 17.251], [3.597, 9.622, 19.608], [5.059, 0.34, 19.776], [0.15, 4.081, 18.95], [0.094, 4.214, 21.621], [0.091, 6.937, 21.816], [0.102, 9.465, 21.617], [1.862, 3.038, 20.009], [1.85, 9.42, 23.572], [6.88, 7.32, 19.174], [3.594, 4.215, 21.622], [2.999, 6.863, 17.819], [0.095, 1.689, 21.815], [5.421, 5.296, 16.503], [2.135, 0.456, 19.48], [3.595, 6.935, 21.818], [8.843, 4.174, 23.576], [5.344, 3.183, 20.068], [7.099, 6.933, 21.809], [3.608, 4.012, 19.402], [7.188, 3.554, 19.405], [10.027, 6.024, 18.657], [1.849, 1.362, 23.624], [3.598, 0.216, 23.199], [5.63, 2.134, 16.766], [8.841, 6.618, 23.636], [3.514, 2.517, 18.075], [6.725, 6.801, 17.182], [7.269, 4.911, 15.409], [3.601, 9.46, 21.617], [7.095, 5.467, 23.205], [8.843, 2.804, 22.103], [4.621, 3.62, 15.682], [5.247, 8.014, 20.059], [4.546, 5.621, 18.468], [4.051, 8.713, 17.807], [7.094, 0.218, 23.203], [8.845, 8.054, 22.1], [7.042, 1.657, 18.404], [1.843, 4.17, 23.577], [8.849, 9.426, 23.568], [3.726, 6.411, 16.056], [8.517, 5.639, 17.003], [1.844, 8.051, 22.1], [8.664, 8.021, 19.918], [2.008, 8.0, 19.842], [6.322, 3.897, 17.629], [5.343, 1.367, 23.631], [5.344, 2.806, 22.103], [5.348, 8.052, 22.102], [1.839, 6.612, 23.63], [7.096, 9.463, 21.62], [0.09, 5.466, 23.206], [7.018, 0.079, 19.663], [9.578, 3.971, 17.215], [1.846, 2.804, 22.101], [3.592, 5.465, 23.208], [7.639, 5.465, 19.104], [8.843, 1.366, 23.63], [7.096, 4.211, 21.621], [10.549, 0.722, 19.555], [8.792, 0.53, 20.318], [8.55, -0.137, 16.032], [2.2, 1.905, 18.758], [10.276, 9.69, 18.387], [1.644, 3.506, 15.639], [7.643, 3.494, 14.86], [5.236, 4.045, 12.974], [2.02, 5.115, 18.48], [5.278, 0.186, 16.518], [6.987, 2.227, 15.341], [3.683, 9.126, 14.832], [0.286, 7.71, 16.031], [9.474, 7.0, 16.032], [10.369, 0.108, 13.284], [5.403, 9.527, 17.475]]}, "run_times": ["melt and quench of 2 cells with the learned potential PET-MAD, 64 runs (158 atoms): 2,095 to 4,221 s each on 4 vCPUs (AMD EPYC, Intel Xeon).", "r²SCAN relaxation, 125 runs (158 atoms): 93 to 1,151 s each on 16 vCPUs (AMD EPYC, Intel Xeon).", "HSE06 single point, 4 runs (158 atoms): 336 to 896 s each on 16 vCPUs (AMD EPYC, Intel Xeon)."]}